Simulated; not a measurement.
{"formula": "La2IrB10", "space_group": "Pbam", "property": "electric field gradients and quadrupole couplings", "method": {"name": "r²SCAN", "program": "dft", "known_error": "These runs use's own PAW data, which differ from the ground state's."}, "notes": ["The gradients are for atoms at rest. Vzz is the tensor's principal value of largest size. A coupling is the size of eQVzz/h, for the isotope's tabulated quadrupole moment Q (Stone, IAEA, INDC(NDS)-0833, 2021). A site's number counts its element's sites in the structure's order.", "Spin–orbit coupling is left out, which can move the gradients at and beside Ir. In our tests it moved some heavy elements' by next to nothing, and Bi's in Bi₂Se₃ by over half."], "caution": "Some of these results are doubtful; see the notes after them.", "values": {"sites": {"La": {"Vzz_1e21_V_per_m2": 6.19, "asymmetry": 0.06, "isotope": "139La", "quadrupole_coupling_size_MHz": 30.8, "highest_NQR_line_MHz": 6.61}, "Ir": {"Vzz_1e21_V_per_m2": -5.65, "asymmetry": 0.54, "Vzz_axis": "at 32° to its shortest bond (to B)", "isotope": "191Ir", "quadrupole_coupling_size_MHz": 111, "highest_NQR_line_MHz": 58.3}, "B1": {"Vzz_1e21_V_per_m2": -1.0, "asymmetry": 0.11, "isotope": "11B", "quadrupole_coupling_size_MHz": 0.983, "highest_NQR_line_MHz": 0.492}, "B2": {"Vzz_1e21_V_per_m2": -0.99, "asymmetry": 0.04, "isotope": "11B", "quadrupole_coupling_size_MHz": 0.974, "highest_NQR_line_MHz": 0.487}, "B3": {"Vzz_1e21_V_per_m2": -0.99, "asymmetry": 0.04, "isotope": "11B", "quadrupole_coupling_size_MHz": 0.968, "highest_NQR_line_MHz": 0.484}, "B4": {"Vzz_1e21_V_per_m2": -0.96, "asymmetry": 0.01, "isotope": "11B", "quadrupole_coupling_size_MHz": 0.941, "highest_NQR_line_MHz": 0.471}}}, "structure": {"cell": {"a": 5.779, "b": 11.531, "c": 4.252}, "sites": [["La", "4g", 0.2094, 0.3664, 0], ["Ir", "2b", 0, 0, 0.5], ["B", "4h", 0.0553, 0.1924, 0.5], ["B", "4h", 0.1201, 0.5435, 0.5], ["B", "4h", 0.1395, 0.6967, 0.5], ["B", "8i", 0.2167, 0.1176, 0.201]], "relaxed_in": "r²SCAN", "starting_structure": "a calculated one from the Alexandria database"}, "ground_state": {"method": "r²SCAN", "program": "dft", "energy_above_hull_meV_per_atom": 0, "magnetic_order": "none"}, "notes_on_the_results": {"notes": ["By Löwdin's projections in the DFT code, Ir's d orbitals hold 7.69 electrons, and dxy + dx²−y² − (dxz + dyz)/2 − dz² is +0.41, with z along the axis of Vzz. These counts move charge from anions to cations, so they compare only between sites with like neighbours, and to about 0.03 electron. A positive imbalance makes Vzz more positive, but uneven p orbitals, which aren't counted, often outweigh it.", "The gradient at Ir is less sure than the known error says.", "At La, B1, B2, B3 and B4, a coarser mesh of k-points may change the gradient by up to a quarter, or by 0.04 × 10²¹ V/m² where it is small."]}, "run_times": {"this_property": ["r²SCAN single point with electric field gradients (26 atoms, 378 k-points): 57 s on 4 vCPUs (Intel Xeon).", "r²SCAN single point with electric field gradients on a coarser k-mesh as a check (26 atoms, 180 k-points): 50 s on 4 vCPUs (Intel Xeon).", "r²SCAN single point (26 atoms, 288 k-points): 15 s on 16 vCPUs (AMD EPYC).", "Together these used 11 vCPU-minutes."]}}